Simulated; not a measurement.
{"formula": "Na6AlF12", "space_group": "R-3", "property": "Bader charges", "method": {"name": "r²SCAN, with Bader's analysis of the density", "program": "our DFT code", "known_error": "In our tests on over 100 crystals, our DFT code's and VASP's mean charges of an element differed by 0.01 e in the median, and by about 0.3 e at most, in perchlorates, where our DFT code's match a calculation with all the electrons."}, "notes": ["Sites are numbered by element in the order of the structure's list, and are given only where an element's atoms differ by 0.05 e or more.", "A Bader charge is not an oxidation state: in a salt it's usually smaller, and in an alloy it also counts how the atoms share the space.", "Our own script averages the atoms' charges, and gives any maximum of the density on a bond between two like atoms of a non-metal or metalloid to those atoms.", "The remaining notes are on the crystal's structure and ground state.", "Where the moments lie on non-metals, the gap in r²SCAN can be far narrower than a hybrid functional's.", "r²SCAN can choose the wrong magnetic order, or give one to a crystal that really has none."], "structure": {"cell": {"a": 9.597, "c": 9.071}, "sites": [["Na", "18f", 0.0562, 0.4747, 0.3279], ["Al", "3a", 0, 0, 0], ["F", "18f", 0.0418, 0.1748, 0.89], ["F", "18f", 0.0799, 0.2503, 0.3954]], "relaxed_in": "r²SCAN", "starting_structure": "a calculated one from the Alexandria database"}, "values": {"mean_charges_e": {"Na": 0.91, "Al": 2.64, "F": -0.67}, "charges_of_unlike_sites_e": {"F1": -0.89, "F2": -0.46}, "mean_basin_volumes_Å3": {"Na": 8.1, "Al": 3.0, "F": 15.6}}, "ground_state": {"method": "r²SCAN", "program": "our DFT code", "energy_above_hull_meV_per_atom": 32, "magnetic_order": "ferromagnetic"}, "run_times": {"this_property": ["Our DFT code, r²SCAN single point with Bader charges (19 atoms, 160 k-points, spin-polarised): 17 s on 16 vCPUs (Intel Xeon)."]}}